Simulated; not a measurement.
{"formula": "FeNi6Zn2", "space_group": "P-62m", "property": "plasma frequency and Fermi velocity", "method": {"name": "r²SCAN", "program": "The DFT code and BoltzTraP2 26.3.1", "known_error": "In our tests on 28 metals, its plasma frequencies missed the measured ones by 13% in the median and were mostly too high, most of all in the magnets Fe and FeSn, at 1.7 and 2.6 times the measured."}, "notes": ["BoltzTraP2 interpolated the bands from 196 irreducible k-points. The sums over the Fermi surface are at 300 K, without spin–orbit coupling. The plasma frequency is Drude's, unscreened. All electrons are taken to have one mean free path λ, which isn't calculated. Correlations that make electrons heavier are left out.", "These are the figures of the magnetic order that is given, and can change much with that order.", "The remaining notes are on the crystal's structure and ground state.", "r²SCAN puts the magnetic metals Cr, Fe and Co too low in energy beside many of their compounds, so one that has been made can seem unstable, most of all where that element is among its competing phases.", "r²SCAN can give a metal moments that are too large, or that the real one lacks, and can choose the wrong order."], "structure": {"cell": {"a": 6.831, "c": 2.495}, "sites": [["Fe", "1a", 0, 0, 0], ["Ni", "3f", 0.3555, 0, 0], ["Ni", "3g", 0.7003, 0, 0.5], ["Zn", "2d", "1/3", "2/3", 0.5]], "relaxed_in": "r²SCAN", "starting_structure": "a calculated one from the Alexandria database"}, "values": {"plasma_frequency_eV": 5.36, "rms_fermi_velocity_1e5_m_per_s": 4.41, "resistivity_times_mean_free_path_1e-16_ohm_m2": 9.05, "lowest_plasma_frequency_eV": 4.61, "highest_plasma_frequency_eV": 6.6, "resistivity_times_mean_free_path_along_best_axis_1e-16_ohm_m2": 5.1, "resistivity_times_mean_free_path_along_worst_axis_1e-16_ohm_m2": 14.8, "spin_polarisation_of_current_percent": 55}, "ground_state": {"method": "r²SCAN", "program": "dft", "energy_above_hull_meV_per_atom": 121, "magnetic_order": "ferromagnetic"}, "notes_on_the_results": {"notes": ["The plasma frequency is 4.61 eV in the ab plane and 6.60 along c, with a root mean square of 5.36.", "The resistivity times λ is 14.8 × 10⁻¹⁶ Ω m² in the ab plane and 5.10 along c, with a harmonic mean of 9.05.", "The mean plasma frequency is 4.72 eV for the majority spin and 2.54 eV for the minority spin, which add in squares. In these sums the two spins have 0.19 and 0.45 states per eV and atom, with root-mean-square velocities of 7.14 and 2.49 × 10⁵ m/s. With one relaxation time, the current's spin polarisation is 55%, in favour of the majority spin."]}, "run_times": {"this_property": ["r²SCAN single point with band energies, 3 runs (9 atoms, 1,280 k-points, spin-polarised): from 18 s (bands at 80 k-points) to 50 s (bands at 320 k-points) on 16 vCPUs (AMD EPYC), summing to 95 s.", "BoltzTraP2, band interpolation and Boltzmann transport, 2 runs (9 atoms, 17 bands): 19 s (80 irreducible k-points) and 20 s (196 irreducible k-points) on 4 vCPUs (AMD EPYC).", "Together these used 28 vCPU-minutes."]}}